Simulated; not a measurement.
{"series": "Fluorite oxides with 1 Sr on cation sites and 1 anion vacancy, in a cell of 32 formula units, as a (001) film at +3% strain", "what_changes": "the host", "about": "These values are gathered from the members' own records, and the series may have further members that aren't given here. A pair of members is compared in the methods that have both. The methods disagree on it if two put it in opposite orders, each by more than any stated margin, and it's otherwise too close to tell if one is within that margin. Signs are counted likewise. A percentage is null where the mean size is within the margin. Agreement between methods doesn't show that they're right.", "quantities": [{"quantity": "the monoclinic (P2₁/c) phase's energy over that of the polar phase in the film's named orientation, in meV per formula unit", "methods_and_checks": ["DFT, from structures that the learned potential PET-MAD proposed. Each semilocal functional has its own relaxations, and any other method is a single point on those of r²SCAN+rVV10. A film is a bulk cell, strained from its own composition's stress-free polar phase. This phase takes its lowest orientation on that plane in r²SCAN+rVV10, while the polar one that it's set against isn't turned. The other methods mostly keep that orientation, which needn't be their lowest. The nearest checks against measurements follow, for r²SCAN+rVV10. The tetragonal phase's energy over the monoclinic's at 0 K, against the heats of that change in hot HfO2 and ZrO2: 28% too high on 2 values (mark 30%); the change is 98% off. This missed our marks. Whether the dopants with which one lab found a high remanent polarisation (Y, La, Sr, Ba, Nd, Sm and Er) favour polar over monoclinic HfO2, at 6.25%, more than those with a low one (Al, Ga, In, Mg, Co and Ni): 42 of 42 pairs go the right way. This met our marks. The order within either group wasn't tested. Which way HfO2's phases move with more Y, Sr, Ba, Mg or Ce, against experiment: 5 of 6 go the right way. This met our marks. The wrong one is Mg's."], "members": [{"member": "Hf0.5Zr0.5O2", "note": "The polar phase isn't kept in r²SCAN.", "r²SCAN+rVV10": -88.2, "PBEsol": -103.5, "LDA": -96.2, "HSE06": -111.1}, {"member": "HfO2", "note": "The polar phase isn't kept in r²SCAN.", "r²SCAN+rVV10": -95.3, "PBEsol": -109.6, "LDA": -103.3, "HSE06": -109.5}, {"member": "ZrO2", "note": "The polar phase isn't kept in r²SCAN.", "r²SCAN+rVV10": -82.3, "PBEsol": -99.3, "LDA": -91.3, "HSE06": -112.4}], "agreement": {"margin": 2.0, "all methods": {"on_each_member's_sign": {"agree": 3, "disagree": 0}, "on_each_pair's_order": {"agree": 0, "disagree": 1, "too_close_to_tell": 2}}, "PBEsol against r²SCAN+rVV10": {"on_each_member's_sign": {"agree": 3, "disagree": 0}, "on_each_pair's_order": {"agree": 3, "disagree": 0}, "mean_difference": -15.5, "mean_absolute_difference_as_percent_of_the_mean_size": 17.5, "mean_absolute_difference_in_changes_between_members_as_percent_of_their_mean_size": 20.8}, "LDA against r²SCAN+rVV10": {"on_each_member's_sign": {"agree": 3, "disagree": 0}, "on_each_pair's_order": {"agree": 3, "disagree": 0}, "mean_difference": -8.33, "mean_absolute_difference_as_percent_of_the_mean_size": 9.4, "mean_absolute_difference_in_changes_between_members_as_percent_of_their_mean_size": 7.7}, "HSE06 against r²SCAN+rVV10": {"on_each_member's_sign": {"agree": 3, "disagree": 0}, "on_each_pair's_order": {"agree": 0, "disagree": 1, "too_close_to_tell": 2}, "mean_difference": -22.4, "mean_absolute_difference_as_percent_of_the_mean_size": 25.3, "mean_absolute_difference_in_changes_between_members_as_percent_of_their_mean_size": 122.3}}}, {"quantity": "the best-oriented polar phase's energy over that of the polar phase in the film's named orientation, in meV per formula unit", "methods_and_checks": ["DFT, from structures that the learned potential PET-MAD proposed. Each semilocal functional has its own relaxations, and any other method is a single point on those of r²SCAN+rVV10. A film is a bulk cell, strained from its own composition's stress-free polar phase. This phase takes its lowest orientation on that plane in r²SCAN+rVV10, while the polar one that it's set against isn't turned. The other methods mostly keep that orientation, which needn't be their lowest. The nearest checks against measurements follow, for r²SCAN+rVV10. The tetragonal phase's energy over the monoclinic's at 0 K, against the heats of that change in hot HfO2 and ZrO2: 28% too high on 2 values (mark 30%); the change is 98% off. This missed our marks. Whether the dopants with which one lab found a high remanent polarisation (Y, La, Sr, Ba, Nd, Sm and Er) favour polar over monoclinic HfO2, at 6.25%, more than those with a low one (Al, Ga, In, Mg, Co and Ni): 42 of 42 pairs go the right way. This met our marks. The order within either group wasn't tested. Which way HfO2's phases move with more Y, Sr, Ba, Mg or Ce, against experiment: 5 of 6 go the right way. This met our marks. The wrong one is Mg's."], "members": [{"member": "Hf0.5Zr0.5O2", "note": "The polar phase isn't kept in r²SCAN.", "r²SCAN+rVV10": -26.1, "PBEsol": -23.9, "LDA": -24.5, "HSE06": -24.6}, {"member": "HfO2", "note": "The polar phase isn't kept in r²SCAN.", "r²SCAN+rVV10": -27.6, "PBEsol": -25.2, "LDA": -25.9, "HSE06": -22.8}, {"member": "ZrO2", "note": "The polar phase isn't kept in r²SCAN.", "r²SCAN+rVV10": -24.4, "PBEsol": -22.6, "LDA": -23.3, "HSE06": -24.7}], "agreement": {"margin": 2.0, "all methods": {"on_each_member's_sign": {"agree": 3, "disagree": 0}, "on_each_pair's_order": {"agree": 0, "disagree": 0, "too_close_to_tell": 3}}, "PBEsol against r²SCAN+rVV10": {"on_each_member's_sign": {"agree": 3, "disagree": 0}, "on_each_pair's_order": {"agree": 1, "disagree": 0, "too_close_to_tell": 2}, "mean_difference": 2.13, "mean_absolute_difference_as_percent_of_the_mean_size": 8.2, "mean_absolute_difference_in_changes_between_members_as_percent_of_their_mean_size": 18.8}, "LDA against r²SCAN+rVV10": {"on_each_member's_sign": {"agree": 3, "disagree": 0}, "on_each_pair's_order": {"agree": 1, "disagree": 0, "too_close_to_tell": 2}, "mean_difference": 1.47, "mean_absolute_difference_as_percent_of_the_mean_size": 5.6, "mean_absolute_difference_in_changes_between_members_as_percent_of_their_mean_size": 18.8}, "HSE06 against r²SCAN+rVV10": {"on_each_member's_sign": {"agree": 3, "disagree": 0}, "on_each_pair's_order": {"agree": 0, "disagree": 0, "too_close_to_tell": 3}, "mean_difference": 2.0, "mean_absolute_difference_as_percent_of_the_mean_size": 8.5, "mean_absolute_difference_in_changes_between_members_as_percent_of_their_mean_size": 159.4}}}, {"quantity": "the polar phase's gap, in eV", "methods_and_checks": ["DFT, from structures that the learned potential PET-MAD proposed. Each semilocal functional has its own relaxations, and any other method is a single point on those of r²SCAN+rVV10. A film is a bulk cell, strained from its own composition's stress-free polar phase. The gap counts a defect's level. The nearest checks against measurements follow. The HSE06 gap, against a film of Hf0.5Zr0.5O2: 6% too high on 1 value (mark 10%). This met our marks."], "members": [{"member": "Hf0.5Zr0.5O2", "note": "The polar phase isn't kept in r²SCAN.", "r²SCAN+rVV10": 3.85, "PBEsol": 3.45, "LDA": 3.33, "HSE06": 4.97}, {"member": "HfO2", "note": "The polar phase isn't kept in r²SCAN.", "r²SCAN+rVV10": 3.96, "PBEsol": 3.56, "LDA": 3.41, "HSE06": 5.1}, {"member": "ZrO2", "note": "The polar phase isn't kept in r²SCAN.", "r²SCAN+rVV10": 3.83, "PBEsol": 3.43, "LDA": 3.31, "HSE06": 4.94}], "agreement": {"margin": 0.03, "all methods": {"on_each_member's_sign": {"agree": 3, "disagree": 0}, "on_each_pair's_order": {"agree": 2, "disagree": 0, "too_close_to_tell": 1}}, "PBEsol against r²SCAN+rVV10": {"on_each_member's_sign": {"agree": 3, "disagree": 0}, "on_each_pair's_order": {"agree": 2, "disagree": 0, "too_close_to_tell": 1}, "mean_difference": -0.4, "mean_absolute_difference_as_percent_of_the_mean_size": 10.3, "mean_absolute_difference_in_changes_between_members_as_percent_of_their_mean_size": 0.0}, "LDA against r²SCAN+rVV10": {"on_each_member's_sign": {"agree": 3, "disagree": 0}, "on_each_pair's_order": {"agree": 2, "disagree": 0, "too_close_to_tell": 1}, "mean_difference": -0.53, "mean_absolute_difference_as_percent_of_the_mean_size": 13.7, "mean_absolute_difference_in_changes_between_members_as_percent_of_their_mean_size": 23.1}, "HSE06 against r²SCAN+rVV10": {"on_each_member's_sign": {"agree": 3, "disagree": 0}, "on_each_pair's_order": {"agree": 2, "disagree": 0, "too_close_to_tell": 1}, "mean_difference": 1.12, "mean_absolute_difference_as_percent_of_the_mean_size": 29.0, "mean_absolute_difference_in_changes_between_members_as_percent_of_their_mean_size": 23.1}}}, {"quantity": "the barrier to uniform reversal across the cation planes, in meV per formula unit", "methods_and_checks": ["DFT, from structures that the learned potential PET-MAD proposed. Each semilocal functional has its own relaxations, and any other method is a single point on those of r²SCAN+rVV10. A film is a bulk cell, strained from its own composition's stress-free polar phase. A barrier is its top over the starting state, so it leaves out the larger climb from any lower structure on the way. Barriers have no measured values. The nearest checks against measurements follow, for r²SCAN+rVV10. The steepest slope of a uniform reversal's energy against its polarisation, on the route where it's least, against the coercive fields along c of (111) HfO2 films with Ce, Y or Zr: 7.7 times as large on 5 values (mark 50%). This missed our marks. Films switch by nuclei and moving walls."], "members": [{"member": "Hf0.5Zr0.5O2", "note": "The polar phase isn't kept in r²SCAN.", "r²SCAN+rVV10": 155.8, "PBEsol": 155.9, "LDA": 139.2, "HSE06": 196.6}, {"member": "HfO2", "note": "The polar phase isn't kept in r²SCAN.", "r²SCAN+rVV10": 169.2, "PBEsol": 169.4, "LDA": 152.4, "HSE06": 208.1}, {"member": "ZrO2", "note": "The polar phase isn't kept in r²SCAN.", "r²SCAN+rVV10": 141.9, "PBEsol": 143.2, "LDA": 125.3, "HSE06": 187.3}], "agreement": {"margin": 2.0, "all methods": {"on_each_member's_sign": {"agree": 3, "disagree": 0}, "on_each_pair's_order": {"agree": 3, "disagree": 0}}, "PBEsol against r²SCAN+rVV10": {"on_each_member's_sign": {"agree": 3, "disagree": 0}, "on_each_pair's_order": {"agree": 3, "disagree": 0}, "mean_difference": 0.533, "mean_absolute_difference_as_percent_of_the_mean_size": 0.3, "mean_absolute_difference_in_changes_between_members_as_percent_of_their_mean_size": 4.4}, "LDA against r²SCAN+rVV10": {"on_each_member's_sign": {"agree": 3, "disagree": 0}, "on_each_pair's_order": {"agree": 3, "disagree": 0}, "mean_difference": -16.7, "mean_absolute_difference_as_percent_of_the_mean_size": 10.7, "mean_absolute_difference_in_changes_between_members_as_percent_of_their_mean_size": 0.7}, "HSE06 against r²SCAN+rVV10": {"on_each_member's_sign": {"agree": 3, "disagree": 0}, "on_each_pair's_order": {"agree": 3, "disagree": 0}, "mean_difference": 41.7, "mean_absolute_difference_as_percent_of_the_mean_size": 26.8, "mean_absolute_difference_in_changes_between_members_as_percent_of_their_mean_size": 23.8}}}, {"quantity": "the barrier on the lowest free path found, in meV per formula unit", "methods_and_checks": ["DFT, from structures that the learned potential PET-MAD proposed. Each semilocal functional has its own relaxations, and any other method is a single point on those of r²SCAN+rVV10. A film is a bulk cell, strained from its own composition's stress-free polar phase. A barrier is its top over the starting state, so it leaves out the larger climb from any lower structure on the way. On a free path the rows of atoms needn't reverse in step, so its barrier depends on the cell's size. The main method is r²SCAN+rVV10. The other methods have only the saddle that is highest in the main one. Barriers have no measured values. The nearest checks against measurements follow, for r²SCAN+rVV10. The steepest slope of a uniform reversal's energy against its polarisation, on the route where it's least, against the coercive fields along c of (111) HfO2 films with Ce, Y or Zr: 7.7 times as large on 5 values (mark 50%). This missed our marks. Films switch by nuclei and moving walls."], "members": [{"member": "Hf0.5Zr0.5O2", "note": "The polar phase isn't kept in r²SCAN. Its rows are in step at its top. Not every route had a reversed state to search towards. Its own record lists a doubt. In PET-MAD the free path passes through a structure 85 meV per formula unit below both polar states. The barrier that is given counts from the start, and the climb out of that structure is larger. The structure found as the free path's top lies no higher than an end of its path in HSE06 (2.9 meV per formula unit), so it's no top there, and isn't given as a barrier.", "r²SCAN+rVV10": 8.2, "PBEsol": 7.3, "LDA": 13.2}, {"member": "HfO2", "note": "No value, for a reason that its own record gives."}, {"member": "ZrO2", "note": "The polar phase isn't kept in r²SCAN. Its rows are in step at its top. Its own record lists a doubt. In PET-MAD the free path passes through a structure 75 meV per formula unit below both polar states. The barrier that is given counts from the start, and the climb out of that structure is larger. The structure found as the free path's top lies no higher than an end of its path in HSE06 (2.9 meV per formula unit), so it's no top there, and isn't given as a barrier.", "r²SCAN+rVV10": 10.4, "PBEsol": 9.3, "LDA": 15.2}], "agreement": {"margin": 2.0, "all methods": {"on_each_member's_sign": {"agree": 2, "disagree": 0}, "on_each_pair's_order": {"agree": 0, "disagree": 0, "too_close_to_tell": 1}}, "PBEsol against r²SCAN+rVV10": {"on_each_member's_sign": {"agree": 2, "disagree": 0}, "on_each_pair's_order": {"agree": 0, "disagree": 0, "too_close_to_tell": 1}, "mean_difference": -1.0, "mean_absolute_difference_as_percent_of_the_mean_size": 10.8, "mean_absolute_difference_in_changes_between_members_as_percent_of_their_mean_size": 9.1}, "LDA against r²SCAN+rVV10": {"on_each_member's_sign": {"agree": 2, "disagree": 0}, "on_each_pair's_order": {"agree": 0, "disagree": 0, "too_close_to_tell": 1}, "mean_difference": 4.9, "mean_absolute_difference_as_percent_of_the_mean_size": 52.7, "mean_absolute_difference_in_changes_between_members_as_percent_of_their_mean_size": 9.1}}}, {"quantity": "the polarisation that reverses across the cation planes, in μC/cm²", "methods_and_checks": ["DFT, from structures that the learned potential PET-MAD proposed. Each semilocal functional has its own relaxations, and any other method is a single point on those of r²SCAN+rVV10. A film is a bulk cell, strained from its own composition's stress-free polar phase. The nearest checks against measurements follow, for r²SCAN+rVV10. The polarisation by the tetragonal route, against spontaneous ones inferred from Y-doped HfO2 films: 12% off on 3 values (mark 20%). This met our marks. That polarisation, against √3 times the remanent one of (111) HfO2 films with Ce, Y or Zr: 2.1 times as large on 5 values (mark 20%); the changes are 46% off; 2 of 2 go the right way. This missed our marks. A remanent value counts only the part of a film that is polar and switches."], "members": [{"member": "Hf0.5Zr0.5O2", "note": "The polar phase isn't kept in r²SCAN.", "r²SCAN+rVV10": 71.6, "PBEsol": 71.2, "LDA": 68.0}, {"member": "HfO2", "note": "The polar phase isn't kept in r²SCAN.", "r²SCAN+rVV10": 72.4, "PBEsol": 72.5, "LDA": 68.9}, {"member": "ZrO2", "note": "The polar phase isn't kept in r²SCAN.", "r²SCAN+rVV10": 71.4, "PBEsol": 71.1, "LDA": 67.8}], "agreement": {"margin": 0.3, "all methods": {"on_each_member's_sign": {"agree": 3, "disagree": 0}, "on_each_pair's_order": {"agree": 2, "disagree": 0, "too_close_to_tell": 1}}, "PBEsol against r²SCAN+rVV10": {"on_each_member's_sign": {"agree": 3, "disagree": 0}, "on_each_pair's_order": {"agree": 2, "disagree": 0, "too_close_to_tell": 1}, "mean_difference": -0.2, "mean_absolute_difference_as_percent_of_the_mean_size": 0.4, "mean_absolute_difference_in_changes_between_members_as_percent_of_their_mean_size": 50.0}, "LDA against r²SCAN+rVV10": {"on_each_member's_sign": {"agree": 3, "disagree": 0}, "on_each_pair's_order": {"agree": 2, "disagree": 0, "too_close_to_tell": 1}, "mean_difference": -3.57, "mean_absolute_difference_as_percent_of_the_mean_size": 5.0, "mean_absolute_difference_in_changes_between_members_as_percent_of_their_mean_size": 10.0}}}]}